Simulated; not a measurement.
{"formula": "NbCoRu2", "space_group": "P4/mmm", "property": "band gap", "method": {"name": "HSE06, without phonons or spin–orbit coupling", "program": "dft", "known_error": "In our tests HSE06 closed several narrow gaps, of up to 0.3 eV, and an optical one of 0.75 eV. A zero can also be false where the real crystal has a lower symmetry."}, "notes": ["The remaining notes are on the crystal's structure and ground state.", "r²SCAN puts the magnetic metals Cr, Fe and Co too low in energy beside many of their compounds, so one that has been made can seem unstable, most of all where that element is among its competing phases.", "r²SCAN can give a metal moments that are too large, or that the real one lacks, and can choose the wrong order."], "caution": "The crystal's structure or ground state is in some doubt; see the notes after the results.", "structure": {"cell": {"a": 3.842, "c": 3.739}, "sites": [["Nb", "1a", 0, 0, 0], ["Co", "1c", 0.5, 0.5, 0], ["Ru", "2e", 0, 0.5, 0.5]], "relaxed_in": "r²SCAN", "starting_structure": "a calculated one from the Alexandria database"}, "values": {"band_gap_eV": 0.0}, "ground_state": {"method": "r²SCAN", "program": "dft", "energy_above_hull_meV_per_atom": 82, "band_gap_eV": 0.0, "magnetic_order": "antiferromagnetic"}, "notes_on_the_results": {"notes": ["The remaining notes are on the crystal's structure and ground state.", "In its magnetic order, a distortion strains the crystal by up to 0.6%, which is averaged out in the structure that is given."]}, "run_times": {"this_property": ["HSE06 single point with band energies (8 atoms, 128 k-points, bands at 9 k-points, spin-polarised): 45 s on 16 vCPUs (AMD EPYC).", "HSE06 single point (8 atoms, 128 k-points, spin-polarised): 34 s on 16 vCPUs (AMD EPYC).", "Together these used 21 vCPU-minutes."]}}